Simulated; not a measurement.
{"film": "amorphous In–Ga–Zn oxide (In:Ga:Zn = 1:4:1)", "defect": "an oxygen vacancy", "method": "Plane-wave PAW DFT in VASP 6.6.1, with the potentials In_d, Ga_d_GW, Zn, O and H, at 450 eV, in a periodic amorphous cell of about 72 metal atoms, made self-consistent at the one k-point (¼, ¼, ¼). Each run begins with a rough one in PBEsol, which in a charged cell gives a BRMIX warning, as it starts from neutral atoms. Every run is a single point at a structure that r²SCAN relaxed in our DFT code, in a cell that a learned potential had quenched. A defect's structure is a minimum from a search about one site. It needn't be the lowest there, nor its charge the stable one. The cell has one defect for about 100 O, and a uniform background cancels any charge. Its O are matched to the perfect film's by the least movement, which also names any vacant site, and a distance from the defect is from the nearest of that site and its H. The O K edge is the absorption of X-rays by one O's 1s electron, in the dipole approximation, as the mean of three polarisations. The cell is made self-consistent, without spin, with a whole 1s electron or half of one taken from that O and from the cell, in the meta-GGA r²SCAN or LAK. With that density held, the empty levels are found at four special k-points. A line's energy is its level, plus the cost in total energy of the whole hole in the same functional, plus one constant for each method, which puts crystalline ZnO's highest peak at 537.6 eV, the median of seven published spectra, which span 1.1 eV. Lines are Gaussians, 1 eV wide at half height, and there are no vibrations or excitations of a second electron. Everything is for 528 to 548 eV. The edge is where the cross-section first reaches 0.25 Mb, the mean energy is weighted by it, and a peak is a maximum that stands out by 3% of the highest. An initial-state shift is the depth of r²SCAN's 1s level with no hole, less the mean in the perfect cell. For that, the levels of the half of the atoms that lie furthest from the defect are aligned with the perfect cell's. The O is the hydroxyl's, or at a vacancy the one within 4 Å whose level the vacancy changes most, up or down. It's compared with the O at the same site of the perfect film. A film's spectrum would be the mean over all its O. In, Ga and Zn count as bonded to O within 2.65, 2.35 and 2.5 Å, and to H within 2.45, 2.2 and 2.25, and H to O within 1.3.", "film's_making": "The film is modelled by 8 cubic, periodic and stoichiometric cells of 174 atoms, with no surface and no hydrogen of their own. A learned potential cooled each from a melt, at 10 K/ps from 1,900 to 700 K, at no pressure. r²SCAN relaxed the cells to zero pressure, though a cube keeps a shear stress of about 1 GPa, and aged them: it put a vacancy (neutral, and +2) or a proton at each O, or a hydride beside each metal atom, relaxed, undid that and relaxed again, and kept any form that was over 0.04 eV lower with no O–O or metal–metal bond. A wider search can still find lower ones. A sputtered or ALD film isn't made so, and its structure may differ.", "known_errors": "At three sites in r²SCAN with a whole hole, a 3×3×3 mesh in place of the four k-points changed the cross-section by 1% on average, and moved the edge and peaks by at most 0.1 eV, though a faint peak can come or go. No larger cell was tried, and no second code has repeated a spectrum.", "lab_check": "Six measured peaks of crystalline β-Ga₂O₃, In₂O₃ and Mg(OH)₂ were compared with our nearest ones. On the scale that we had fixed beforehand, from the highest peaks of ZnO and MgO, r²SCAN's with a whole hole were 1.0 eV off on average, or 30% of the peaks' spacing, which misses our bar of 15%. That matched different peaks of MgO, so after seeing the spectra we set the scale here on ZnO alone. On it the miss is 0.5 eV (15%) with a whole hole in either functional, which is no fresh test. Half a hole does as well on the oxides, but gives no separate first peak in the hydroxide. The heights weren't checked, and we found no measured spectrum of a film like these or of a defect.", "series": "O K edges: oxygen vacancies in amorphous In–Ga–Zn oxide (In:Ga:Zn = 1:4:1)", "cell": {"name": "cell 4, site 159", "atoms_with_no_defect": "In12 Ga48 Zn12 O102", "side_Å": 12.87, "film's_density_g/cm³": 5.53}, "charge": "0", "metals_about_the_vacant_site_in_the_perfect_film": "In3Ga", "atoms_within_4_Å_of_the_defect_or_described_below,_by_their_numbers_in_this_cell,_xyz_in_Å": "the vacant site: 0.00 0.00 0.00; Ga 43: 0.55 -0.70 -1.34; In 1: -1.58 0.84 -0.42; In 4: -1.10 -1.83 1.49; O 136: 2.48 0.79 -0.51; O 119: -0.62 2.30 1.23; O 162: -2.54 -0.75 0.46; In 9: 1.41 2.23 0.56; O 95: -0.12 -0.48 2.80; O 141: 1.83 -2.12 -1.15; O 152: -0.55 -2.12 -2.13; O 155: 1.05 0.36 -2.93; O 161: 1.18 -2.48 1.57; Ga 22: 1.76 -0.82 2.54; O 147: 1.01 2.70 -1.45; O 81: -2.03 1.02 -2.50; O 101: 1.84 1.26 2.54; In 3: -0.38 1.60 3.24; Ga 23: 2.49 1.51 -2.32; O 126: 3.30 -0.93 1.50; Ga 12: -0.61 0.93 -3.62; Ga 30: 2.87 -2.45 0.38; O 134: -1.84 -3.44 0.29; Ga 45: 0.59 -3.53 -1.69; O 98: -2.74 2.87 -0.43", "O": "atom 136", "is": "the most changed O within 4 Å", "neighbours_(and_how_many_O_each_metal_has)": "Ga at 1.85 Å (4 O), Ga at 1.95 Å (5 O), In at 2.10 Å (5 O)", "from_the_defect_Å": 2.66, "in_the_perfect_film": "Ga at 1.89 Å (5 O), Ga at 1.94 Å (6 O), In at 2.10 Å (6 O)", "moved_from_there_Å": 0.32, "initial-state_shift_in_r²SCAN_eV": 0.27, "of_which_the_change_from_the_perfect_film_eV": 0.55, "absorption_in_the_perfect_film": {"cross-section_in_Mb_at_every_0.5_eV_from_528_eV": {"r²SCAN, whole hole": "0.00 0.00 0.00 0.00 0.00 0.01 0.03 0.08 0.19 0.37 0.63 0.89 0.95 0.92 0.84 0.64 0.55 0.59 0.60 0.64 0.72 0.79 0.86 0.91 0.87 0.73 0.65 0.68 0.69 0.60 0.53 0.42 0.34 0.32 0.30 0.28 0.27 0.26 0.26 0.26 0.26", "r²SCAN, half a hole": "0.00 0.00 0.00 0.00 0.01 0.03 0.06 0.12 0.21 0.35 0.57 0.82 0.92 0.94 0.91 0.70 0.59 0.61 0.66 0.70 0.78 0.88 0.97 1.05 1.00 0.85 0.84 0.90 0.89 0.89 0.78 0.58 0.46 0.41 0.37 0.35 0.33 0.32 0.31 0.30 0.30", "LAK, whole hole": "0.00 0.00 0.00 0.00 0.00 0.01 0.04 0.09 0.20 0.37 0.62 0.85 0.91 0.88 0.83 0.64 0.54 0.56 0.58 0.61 0.69 0.75 0.81 0.86 0.84 0.72 0.64 0.65 0.66 0.60 0.53 0.44 0.35 0.32 0.30 0.28 0.26 0.26 0.25 0.25 0.25"}, "peaks_in_eV_(and_Mb)": {"r²SCAN, whole hole": "533.9 (0.95), 539.5 (0.91), 541.7 (0.70)", "r²SCAN, half a hole": "534.7 (0.95), 539.6 (1.06), 541.6 (0.91)", "LAK, whole hole": "533.9 (0.91), 539.6 (0.87), 541.8 (0.66)"}, "edge_eV": {"r²SCAN, whole hole": 532.2, "r²SCAN, half a hole": 532.16, "LAK, whole hole": 532.16}, "mean_energy_eV": {"r²SCAN, whole hole": 538.78, "r²SCAN, half a hole": 539.15, "LAK, whole hole": 538.79}}, "absorption_with_the_defect": {"cross-section_in_Mb_at_every_0.5_eV_from_528_eV": {"r²SCAN, whole hole": "0.00 0.00 0.00 0.00 0.00 0.00 0.02 0.10 0.24 0.34 0.46 0.73 0.97 1.05 0.99 0.88 0.84 0.77 0.63 0.56 0.59 0.66 0.69 0.69 0.64 0.59 0.57 0.60 0.63 0.59 0.49 0.43 0.39 0.37 0.35 0.34 0.31 0.29 0.31 0.30 0.29", "r²SCAN, half a hole": "0.00 0.00 0.00 0.00 0.00 0.01 0.07 0.17 0.27 0.33 0.47 0.65 0.83 1.01 1.08 1.00 0.87 0.86 0.82 0.73 0.74 0.80 0.86 0.80 0.71 0.67 0.67 0.77 0.81 0.73 0.66 0.59 0.51 0.47 0.44 0.38 0.34 0.36 0.35 0.33 0.35", "LAK, whole hole": "0.00 0.00 0.00 0.00 0.00 0.00 0.03 0.12 0.25 0.33 0.46 0.73 0.94 1.01 0.96 0.87 0.81 0.73 0.60 0.54 0.56 0.62 0.65 0.64 0.61 0.57 0.56 0.58 0.60 0.57 0.49 0.43 0.39 0.37 0.36 0.35 0.31 0.28 0.29 0.29 0.28"}, "peaks_in_eV_(and_Mb)": {"r²SCAN, whole hole": "534.5 (1.05), 539.3 (0.69), 542.0 (0.63)", "r²SCAN, half a hole": "535.0 (1.08), 539.0 (0.86), 541.9 (0.81)", "LAK, whole hole": "534.5 (1.01), 539.2 (0.65), 542.0 (0.60)"}, "edge_eV": {"r²SCAN, whole hole": 532.05, "r²SCAN, half a hole": 531.9, "LAK, whole hole": 532.02}, "mean_energy_eV": {"r²SCAN, whole hole": 538.77, "r²SCAN, half a hole": 539.03, "LAK, whole hole": 538.77}}, "change_from_the_perfect_film_eV": {"edge": {"r²SCAN, whole hole": -0.14, "r²SCAN, half a hole": -0.26, "LAK, whole hole": -0.13}, "mean energy": {"r²SCAN, whole hole": 0.0, "r²SCAN, half a hole": -0.12, "LAK, whole hole": -0.02}}, "run_times": ["r²SCAN ground state, with core levels and field gradients, in VASP, 2 runs (173 to 174 atoms): 760 to 909 s each on 16 vCPUs (Intel Xeon).", "r²SCAN single point with a core hole, and its absorption at that density, in VASP, 2 runs (173 to 174 atoms): 2,146 to 2,673 s each on 16 vCPUs (AMD EPYC).", "r²SCAN single point with half a core hole, and its absorption at that density, in VASP, 2 runs (173 to 174 atoms): 2,130 to 2,843 s each on 16 vCPUs (AMD EPYC, Intel Xeon).", "LAK single point with a core hole, and its absorption at that density, in VASP, 2 runs (173 to 174 atoms): 2,398 to 2,432 s each on 16 vCPUs (AMD EPYC).", "LAK ground state, with core levels and field gradients, in VASP, 2 runs (173 to 174 atoms): 933 to 936 s each on 16 vCPUs (AMD EPYC)."]}